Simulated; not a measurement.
{"formula": "K2Ni2CrSe4", "space_group": "C2/m", "property": "relaxed structure and formation energy", "method": {"name": "r²SCAN", "program": "dft", "known_error": "On magnetic metals in our tests, it missed measured formation enthalpies by 0.08 eV per atom and volumes by 2% on average. Its competing phases and elements may have used any of our builds. Put on one zero, their energies agreed within 0.13 meV per atom in nine of ten, but about one magnetic run in fifty ended in another state."}, "notes": ["A learned potential took the relaxation's first steps, and DFT finished it. No distortion of lower symmetry was looked for, except any that an order of spins or orbitals brings, so the crystal may be unstable against one.", "The hull is built from a list of measured and predicted phases of these elements, in the same method. Most of those were relaxed by a learned potential and then loosely by DFT, which in a few left the potential's cell as it was.", "In our tests the cohesive energies of 22 transition metals missed by 0.4 eV per atom on average, and a compound carries its elements' errors in proportion.", "The states at the Fermi level are averaged over about 0.1 eV.", "A label such as Se1 counts that element's sites, in the structure's order.", "Our list of phases has no other structure of this formula, so none was compared.", "r²SCAN can give a metal moments that are too large, or that the real one lacks, and can choose the wrong order."], "values": {"formation_energy_eV_per_atom": -0.831, "energy_above_hull_meV_per_atom": 43, "cohesive_energy_eV_per_atom": 3.56, "band_gap_eV": 0.0, "states_at_fermi_level_per_eV_per_atom": 0.27, "unenhanced_sommerfeld_coefficient_mJ_per_K2_per_mol_of_atoms": 0.63, "density_g_per_cm3": 4.67, "volume_Å3_per_atom": 22.25, "magnetic_order": "antiferromagnetic", "kind_of_order_is_decided_in_this_method": true, "net_moment_μB_per_formula_unit": 0.0, "dimensions_of_bonding": 3, "is_polar": false, "nearest_neighbours_Å": {"Ni–Se": 2.39, "Cr–Se": 2.58, "K–Se": 3.32}, "neighbours": {"K": "7 Se (3 at 3.32, 2 at 3.36 and 2 at 3.39 Å)", "Ni": "4 Se (2 at 2.39, 1 at 2.41 and 1 at 2.48 Å) and 2 Ni at 2.50 Å [NiSe₄ tetrahedron, angles 98 to 118°]", "Cr": "6 Se (4 at 2.58 and 2 at 2.65 Å) [CrSe₆ octahedron, angles 85 to 95°]", "Se1": "3 Ni (2 at 2.39 and 1 at 2.48 Å), 1 Cr at 2.65 Å and 3 K at 3.32 Å", "Se2": "1 Ni at 2.41 Å, 2 Cr at 2.58 Å and 4 K (2 at 3.36 and 2 at 3.39 Å)"}, "shortest_distances_of_other_pairs_Å": {"Ni–Cr": 3.43, "K–Ni": 3.56, "K–K": 3.58, "Cr–Cr": 3.79}, "lowest_mixture_of_other_formulas": [{"formula": "K2Ni3Se4", "space_group": "Fddd", "share_of_atoms": 0.5, "formation_energy_eV_per_atom": -0.746, "structure_is_from": "the Materials Project"}, {"formula": "KCrSe2", "space_group": "R-3m", "share_of_atoms": 0.444, "formation_energy_eV_per_atom": -1.127, "structure_is_by_analogy": true}, {"formula": "Ni", "share_of_atoms": 0.056}], "energy_above_that_mixture_meV_per_atom": 43}, "structure": {"cell": {"a": 14.701, "b": 3.79, "c": 7.677, "beta": 110.58}, "sites": [["K", "4i", 0.1287, 0, 0.5542], ["Ni", "4i", 0.3072, 0, 0.0105], ["Cr", "2a", 0, 0, 0], ["Se", "4i", 0.1903, 0, 0.1781], ["Se", "4i", 0.4764, 0, 0.2076]], "relaxed_in": "r²SCAN", "before_relaxation": {"source": "a calculated one from the Alexandria database", "space_group": "C2/m", "cell": {"a": 14.51, "b": 3.841, "c": 7.658, "beta": 109.37}, "sites": [["K", "4i", 0.1304, 0, 0.5596], ["Ni", "4i", 0.3098, 0, 0.0096], ["Cr", "2a", 0, 0, 0], ["Se", "4i", 0.1908, 0, 0.1705], ["Se", "4i", 0.4794, 0, 0.2093]]}}, "notes_on_the_results": {"notes": ["Through its 4 Se, Ni shares edges with 2 Ni and 2 Cr, and corners with 2 Ni (Ni–Se–Ni 105°) and 1 Cr. Through its 6 Se, Cr shares edges with 4 Ni and 2 Cr, and corners with 2 Ni. That count leaves out K.", "The formation energy is relative to bcc K, ferromagnetic fcc Ni, antiferromagnetic bcc Cr and trigonal Se.", "Its electrons could fill whole bands, but these overlap the next by at least 0.88 eV."]}, "run_times": {"relaxation_and_ground_state": ["The learned potential PET-OMat, first guess at the structure, which DFT may not use (9 atoms): 11 s on 4 vCPUs (Intel Xeon).", "r²SCAN single point, 5 runs (9 atoms): from 30 s (60 k-points, spin-polarised) to 67 s (160 k-points, spin-polarised, light settings) on 4 vCPUs (Intel Xeon), summing to 3.6 min.", "r²SCAN single point, 14 runs (spin-polarised): from 12 s (18 atoms, 80 k-points, light settings) to 54 s (18 atoms, 324 k-points) on 16 vCPUs (Intel Xeon), summing to 6.5 min.", "r²SCAN relaxation, 5 runs (spin-polarised): from 13 s (9 atoms, 200 k-points, 5 steps) to 2.2 min (9 atoms, 525 k-points, 4 steps) on 16 vCPUs, summing to 3.8 min.", "r²SCAN single point with band energies (18 atoms, 324 k-points, bands at 168 k-points, spin-polarised): 2.4 min on 16 vCPUs (Intel Xeon).", "Together these used 3.6 vCPU-hours."]}}